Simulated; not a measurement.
{"formula": "CdGa4P4S", "space_group": "R3m", "property": "electric field gradients and quadrupole couplings", "method": {"name": "r²SCAN", "program": "dft", "known_error": "In our tests on 74 crystals, 83 quadrupole couplings of various elements lay typically 10% from the measured ones, and within 25% four times in five, though small ones can be far off."}, "notes": ["The gradients are for atoms at rest. Vzz is the tensor's principal value of largest size. A coupling is the size of eQVzz/h, for the isotope's tabulated quadrupole moment Q (Stone, IAEA, INDC(NDS)-0833, 2021). A site's number counts its element's sites in the structure's order.", "The remaining notes are on the crystal's structure and ground state.", "The gap in r²SCAN is typically 20 to 30% too narrow, by our tests."], "values": {"sites": {"Cd": {"Vzz_1e21_V_per_m2": -11.4, "asymmetry": 0.0}, "Ga1": {"Vzz_1e21_V_per_m2": 0.69, "asymmetry": 0.0, "Vzz_axis": "along c (towards a neighbouring P)", "isotope": "69Ga", "quadrupole_coupling_size_MHz": 2.85, "highest_NQR_line_MHz": 1.43}, "Ga2": {"Vzz_1e21_V_per_m2": 0.69, "asymmetry": 0.0, "Vzz_axis": "along c (towards a neighbouring P)", "isotope": "69Ga", "quadrupole_coupling_size_MHz": 2.86, "highest_NQR_line_MHz": 1.43}, "Ga3": {"Vzz_1e21_V_per_m2": 3.52, "asymmetry": 0.0, "Vzz_axis": "along c (towards a neighbouring S)", "isotope": "69Ga", "quadrupole_coupling_size_MHz": 14.5, "highest_NQR_line_MHz": 7.27}, "Ga4": {"Vzz_1e21_V_per_m2": 0.83, "asymmetry": 0.0, "Vzz_axis": "along c (towards a neighbouring P)", "isotope": "69Ga", "quadrupole_coupling_size_MHz": 3.44, "highest_NQR_line_MHz": 1.72}, "P1": {"Vzz_1e21_V_per_m2": -0.42, "asymmetry": 0.0}, "P2": {"Vzz_1e21_V_per_m2": -0.77, "asymmetry": 0.0}, "P3": {"Vzz_1e21_V_per_m2": -0.8, "asymmetry": 0.0}, "P4": {"Vzz_1e21_V_per_m2": -0.8, "asymmetry": 0.0}, "S": {"Vzz_1e21_V_per_m2": 7.35, "asymmetry": 0.0, "isotope": "33S", "quadrupole_coupling_size_MHz": 12.3, "highest_NQR_line_MHz": 6.17}}}, "structure": {"cell": {"a": 3.885, "c": 48.454}, "sites": [["Cd", "3a", 0, 0, 0], ["Ga", "3a", 0, 0, 0.1969], ["Ga", "3a", 0, 0, 0.4007], ["Ga", "3a", 0, 0, 0.5947], ["Ga", "3a", 0, 0, 0.7988], ["P", "3a", 0, 0, 0.0516], ["P", "3a", 0, 0, 0.2459], ["P", "3a", 0, 0, 0.4497], ["P", "3a", 0, 0, 0.8478], ["S", "3a", 0, 0, 0.6421]], "relaxed_in": "r²SCAN", "starting_structure": "a calculated one, made by putting other elements into a structure from the Materials Project or the Crystallography Open Database and relaxing it with the learned potential PET-OMat"}, "ground_state": {"method": "r²SCAN", "program": "dft", "energy_above_hull_meV_per_atom": 21, "magnetic_order": "none"}, "notes_on_the_results": {"notes": ["By Löwdin's projections, Ga2's p orbital along the axis of Vzz holds 0.64 electrons, and the two across it 0.62 each on average; Ga3's p orbital along the axis of Vzz holds 0.53 electrons, and the two across it 0.63 each on average; Ga4's p orbital along the axis of Vzz holds 0.61 electrons, and the two across it 0.62 each on average. These counts move charge from anions to cations, so they compare only between sites with like neighbours, and to about 0.03 electron. So small an imbalance says little about the gradient."]}, "run_times": {"this_property": ["r²SCAN single point with electric field gradients (10 atoms, 200 k-points): 9 s on 4 vCPUs (AMD EPYC).", "r²SCAN single point (10 atoms, 200 k-points): 12 s on 4 vCPUs (AMD EPYC).", "Together these used 84 vCPU-seconds."]}}